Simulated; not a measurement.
{"formula": "CdZn4Se4S", "space_group": "Imm2", "property": "Raman spectrum", "method": {"name": "harmonic modes at Γ, from force constants, Born charges and Raman tensors by perturbation theory in r²SCAN, with Placzek's formula for a powder's areas at 532 nm and 300 K, off resonance", "program": "The DFT code, with our own scripts for the modes, their symmetries and their areas", "known_error": "In our tests on 40 insulators, half of 110 measured Raman lines were met within 1.4%, and nine in ten within 7%; the line of largest area was the one that is measured strongest in 8 of 10 crystals (whose spectra we took from memory), and no efficiency was set against a measured one."}, "notes": ["Strongest means of largest area. Widths aren't calculated, and a narrow line may stand taller.", "Only a few kinds of bond are examined in naming a mode's motion, so it may also stretch others.", "The remaining notes are on the crystal's structure and ground state.", "The gap in r²SCAN is typically 20 to 30% too narrow, by our tests."], "caution": "Some of these results are doubtful; see the notes after them.", "structure": {"cell": {"a": 4.03, "b": 20.11, "c": 5.722}, "sites": [["Cd", "2a", 0, 0, 0], ["Zn", "4d", 0, 0.203, 0.0213], ["Zn", "4d", 0, 0.4007, 0.0198], ["Se", "4d", 0, 0.105, 0.2758], ["Se", "4d", 0, 0.3016, 0.2743], ["S", "2b", 0, 0.5, 0.2309]], "relaxed_in": "r²SCAN", "starting_structure": "a calculated one from the Materials Project"}, "values": {"lines_allowed_by_symmetry": 27, "strongest_line_cm-1": 284, "strongest_line_percent_of_area": 17, "strongest_line_efficiency_1e-9_per_cm_per_sr": 36, "total_efficiency_1e-9_per_cm_per_sr": 210, "lines": [{"frequency_cm-1": 49, "symmetry": "B1", "area_percent_of_strongest": null, "kinetic_energy_and_motion": "Cd 55%, Zn 18%, Se 18%"}, {"frequency_cm-1": 51, "symmetry": "A2", "area_percent_of_strongest": "<1", "kinetic_energy_and_motion": "Se 51%, Zn 49%"}, {"frequency_cm-1": 65, "symmetry": "B1", "area_percent_of_strongest": 54, "kinetic_energy_and_motion": "Zn 48%, Se 36%"}, {"frequency_cm-1": 72, "symmetry": "A2", "area_percent_of_strongest": 4, "kinetic_energy_and_motion": "Zn 62%, Se 38%"}, {"frequency_cm-1": 72, "symmetry": "B2", "area_percent_of_strongest": 63, "kinetic_energy_and_motion": "Zn 39%, Se 32%, Cd 27%"}, {"frequency_cm-1": 72, "symmetry": "A1", "area_percent_of_strongest": 13, "kinetic_energy_and_motion": "Cd 41%, Zn 30%, Se 24%"}, {"frequency_cm-1": 82, "symmetry": "B2", "area_percent_of_strongest": 33, "kinetic_energy_and_motion": "Zn 51%, Se 27%, Cd 21%"}, {"frequency_cm-1": 88, "symmetry": "A1", "area_percent_of_strongest": 26, "kinetic_energy_and_motion": "Zn 65%, Se 34%"}, {"frequency_cm-1": 126, "symmetry": "A1", "area_percent_of_strongest": 17, "kinetic_energy_and_motion": "Zn 51%, Se 46%"}, {"frequency_cm-1": 127, "symmetry": "B2", "area_percent_of_strongest": 4, "kinetic_energy_and_motion": "Zn 61%, Se 22%"}, {"frequency_cm-1": 172, "symmetry": "A1", "area_percent_of_strongest": 50, "kinetic_energy_and_motion": "Zn 53%, Cd 34%"}, {"frequency_cm-1": 177, "symmetry": "B2", "area_percent_of_strongest": 3, "kinetic_energy_and_motion": "Se 45%, Zn 37%, Cd 18%"}, {"frequency_cm-1": 188, "symmetry": "A1", "area_percent_of_strongest": 31, "kinetic_energy_and_motion": "Se 72%, Zn 24%"}, {"frequency_cm-1": 191, "symmetry": "B2", "area_percent_of_strongest": 8, "kinetic_energy_and_motion": "Zn 63%, Se 35%; stretches Zn–Se"}, {"frequency_cm-1": 195, "symmetry": "B2", "area_percent_of_strongest": 9, "kinetic_energy_and_motion": "Se 85%"}, {"frequency_cm-1": 200, "symmetry": "B1", "area_percent_of_strongest": 5, "kinetic_energy_and_motion": "Zn 51%, Se 49%; stretches Zn–Se"}, {"frequency_cm-1": 201, "symmetry": "A1", "area_percent_of_strongest": 5, "kinetic_energy_and_motion": "Se 50%, Zn 50%; stretches Zn–Se"}, {"frequency_cm-1": 201, "symmetry": "A2", "area_percent_of_strongest": "<1", "kinetic_energy_and_motion": "Se 52%, Zn 48%; stretches Zn–Se"}, {"frequency_cm-1": 204, "symmetry": "B1", "area_percent_of_strongest": 12, "kinetic_energy_and_motion": "Se 53%, Zn 46%; stretches Zn–Se"}, {"frequency_cm-1": 205, "symmetry": "B2", "area_percent_of_strongest": 8, "kinetic_energy_and_motion": "Se 51%, Zn 49%; stretches Zn–Se"}, {"frequency_cm-1": 206, "symmetry": "A2", "area_percent_of_strongest": 11, "kinetic_energy_and_motion": "Se 59%, Zn 41%; stretches Zn–Se"}, {"frequency_cm-1": 215, "symmetry": "A1", "area_percent_of_strongest": 8, "kinetic_energy_and_motion": "Se 63%, Zn 37%; stretches Zn–Se"}, {"frequency_cm-1": 221, "symmetry": "B2", "area_percent_of_strongest": 11, "kinetic_energy_and_motion": "Se 57%, Zn 40%; stretches Zn–Se"}, {"frequency_cm-1": 225, "symmetry": "A1", "area_percent_of_strongest": 40, "kinetic_energy_and_motion": "Se 52%, Zn 45%; stretches Zn–Se"}, {"frequency_cm-1": 257, "symmetry": "B1", "area_percent_of_strongest": 8, "kinetic_energy_and_motion": "S 84%"}, {"frequency_cm-1": 284, "symmetry": "A1", "area_percent_of_strongest": 100, "kinetic_energy_and_motion": "S 85%; stretches Zn–S"}, {"frequency_cm-1": 313, "symmetry": "B2", "area_percent_of_strongest": 51, "kinetic_energy_and_motion": "S 81%, Zn 17%; stretches Zn–S"}], "optical_modes_by_where_symmetry_allows_them": {"Raman": "4A2", "Raman and infrared": "9A1 + 5B1 + 9B2"}, "mean_electronic_permittivity": 6.25}, "ground_state": {"method": "r²SCAN", "program": "dft", "energy_above_hull_meV_per_atom": 13, "magnetic_order": "none"}, "notes_on_the_results": {"notes": ["Its lines under 50 cm⁻¹ aren't counted among the strongest, in the shares or in the efficiencies. They lie close to the laser's own line, and their areas go nearly as the inverse square of an unsure frequency. As calculated, and in percent of the strongest line above 50 cm⁻¹, the area is 43 at 49 cm⁻¹.", "In the vibration at 284 cm⁻¹, with the largest move of an atom taken as 0.1 Å, the first-order changes of length include +0.07 Å for Zn–S (2.33 Å long) and −0.07 Å for Cd–S (2.54 Å long).", "For the three strongest lines above 50 cm⁻¹, the sites with at least 15% of the kinetic energy are: S (85%) in the A1 line at 284 cm⁻¹; Zn2 (30%), Cd (27%) and Se1 (27%) in the B2 line at 72 cm⁻¹; Zn2 (34%) and Se1 (25%) in the B1 line at 65 cm⁻¹. An element's sites are numbered in the structure's order.", "With a least direct gap of only 1.75 eV in r²SCAN, the Raman strengths are rough, and in our test a gap of 1.2 eV gave ZnO the wrong strongest line. They grow fast as a gap narrows, so any error in the gap shows in them, and a laser of 2.33 eV that is near the real gap, or above it, gives other strengths, by resonance.", "Polar modes are given at their transverse frequencies, with only the Raman area that is scattered within about 15 cm⁻¹ of those. Their longitudinal and oblique waves scatter at other frequencies, up to 326 cm⁻¹, and are left out of the lines, the total and the shares.", "A separate calculation of its harmonic spectrum, by frozen waves, found no imaginary mode at its own wavevectors."]}, "run_times": {"this_property": ["r²SCAN DFPT Γ-point phonons, permittivity and Born charges with their ground state (10 atoms, 60 k-points, 405-point k-mesh for the density and further k-points of its own for the field's response): 6.5 min on 4 vCPUs (Intel Xeon 6975P-C).", "r²SCAN DFPT Raman tensors and χ⁽²⁾ with their ground state (10 atoms, 48 k-points, 384-point k-mesh for the density and further k-points of its own for the field's response): 5.2 min on 16 vCPUs (AMD EPYC).", "Together these used 1.8 vCPU-hours."]}}